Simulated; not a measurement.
{"formula": "Bi3B6O14", "space_group": "P1", "property": "band gap and magnetic moments under pressure", "method": {"name": "r²SCAN, from cells of slightly less and more volume with the shape and atoms relaxed, at 0 K", "program": "dft", "known_error": "In our tests of r²SCAN on nine mostly stiff crystals without moments, the gap's dE/d ln V was on average 1.0 eV from the measured one and its dE/dP 7 meV per GPa, though a soft crystal's error per GPa can be many times that, and those tests say nothing of a magnet's slopes."}, "notes": ["The slopes leave out spin–orbit coupling, which can change them.", "The remaining notes are on the crystal's structure and ground state.", "r²SCAN can choose the wrong magnetic order, or give one to a crystal that really has none."], "caution": "Some of these results are doubtful; see the notes after them.", "values": {"gap_slope_with_pressure_meV_per_GPa": null, "gap_slope_with_log_volume_eV": null, "least_direct_gap_slope_with_log_volume_eV": -5.89, "log_moment_slope_with_log_volume": null, "hydrostatic_bulk_modulus_GPa": 68.6}, "structure": {"cell": {"a": 6.614, "b": 6.581, "c": 6.58, "alpha": 58.82, "beta": 88.78, "gamma": 87.28}, "sites": [["Bi", "1a", 0, 0, 0], ["Bi", "1a", 0.3073, 0.6042, 0.5942], ["Bi", "1a", 0.5993, 0.3795, 0.1599], ["B", "1a", 0.1477, 0.4408, 0.1757], ["B", "1a", 0.3314, 0.1593, 0.5827], ["B", "1a", 0.4864, 0.0123, 0.987], ["B", "1a", 0.6406, 0.9018, 0.7023], ["B", "1a", 0.8866, 0.6255, 0.6533], ["B", "1a", 0.9901, 0.0493, 0.5062], ["O", "1a", -0.0044, 0.6275, 0.1122], ["O", "1a", 0.1491, 1.0288, 0.6691], ["O", "1a", 0.2896, 0.3986, 0.3735], ["O", "1a", 0.2972, 0.4682, 0.9904], ["O", "1a", 0.3136, 0.9242, 0.1459], ["O", "1a", 0.413, 0.2131, 0.7518], ["O", "1a", 0.4764, 0.0207, 0.5255], ["O", "1a", 0.5781, 0.8329, 0.9397], ["O", "1a", 0.6453, 0.0937, 0.0792], ["O", "1a", 0.6974, 0.6591, 0.7243], ["O", "1a", 0.8062, 0.0605, 0.6219], ["O", "1a", 0.9931, 0.8257, 0.4954], ["O", "1a", 0.9945, 0.4231, 0.7171], ["O", "1a", 1.0236, 0.2306, 0.2608]], "relaxed_in": "r²SCAN", "starting_structure": "a calculated one from the Materials Project"}, "ground_state": {"method": "r²SCAN", "program": "dft", "energy_above_hull_meV_per_atom": 76, "band_gap_eV": 0.21, "band_gap_with_spin_orbit_eV": 0.18, "magnetic_order": "ferromagnetic", "kind_of_order_is_decided_in_this_method": false}, "notes_on_the_results": {"notes": ["With 1% less and more volume (steps of 0.01 in ln V), and the shape and atoms relaxed, in the same magnetic order, the pressure changes by +0.73 and −0.64 GPa, which is a bulk modulus of 68.6 GPa. Each 1% of volume changes a by 0.26%, b by 0.43% and c by 0.40%, and the angles too.", "The r²SCAN gap changes by −19 meV when squeezed and by −15 meV when stretched. Those make no single slope. The squeezed side alone gives a dE/d ln V of 1.93 eV and the stretched side −1.52, and neither counts as a result.", "The least direct gap changes by +60 meV when squeezed and by −58 meV when stretched, so its dE/d ln V is −5.89 eV and its dE/dP is 85.8 meV per GPa.", "The moments are too weak for a slope, at 0.050 μB per atom. From the squeezed cell to the stretched one, the integral of the spin density's size is 0.050, 0.050 and 0.050 μB per atom.", "The remaining notes are on the crystal's structure and ground state.", "The crystal's relaxation moved far from the starting structure.", "Another structure of this formula, one from the Materials Project in space group P1 too but with its atoms arranged differently, lies 7 meV per atom below the crystal.", "The magnetic order is undecided, since the lowest states are too close to rank with confidence.", "In r²SCAN, a gap as narrow as this crystal's is often half the real one, or less.", "By the formula's charges, its Bi has a partly filled s shell, so in the real crystal those ions may split into two valences, and have no moments. In our tests the lowest forms of BaBiO₃, SrBiO₃ and BiO₂ had two Bi sites and no moments."]}, "run_times": {"this_property": ["r²SCAN relaxation in a fixed cell, 11 runs (23 atoms, 180 k-points, spin-polarised): from 94 s (5 steps) to 3.7 min (8 steps) on 16 vCPUs (AMD EPYC), summing to 29 min.", "r²SCAN single point with band energies, 3 runs (23 atoms, 180 k-points, spin-polarised): from 83 s to 1.8 min (both of those: bands at 261 k-points) on 16 vCPUs (AMD EPYC), summing to 4.7 min.", "Together these used 8.9 vCPU-hours."]}}